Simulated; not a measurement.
{"formula": "KTeO2F", "space_group": "P2_1/c", "property": "relaxed structure and formation energy", "method": {"name": "r²SCAN", "program": "our DFT code", "known_error": "On oxides and halides in our tests, it missed measured formation enthalpies by 0.07 eV per atom and volumes by 1% on average. Its competing phases and elements may have used any of our builds. Put on one zero, their energies agreed within 0.13 meV per atom in nine of ten, but about one magnetic run in fifty ended in another state."}, "notes": ["A learned potential took the relaxation's first steps, and DFT finished it. No distortion of lower symmetry was looked for, except any that an order of spins or orbitals brings, so the crystal may be unstable against one.", "The values with spin–orbit coupling rest on a further run, with no atom moved. All the others leave it out. In our tests on six compounds, our DFT code and VASP differed by 0.01 eV per atom on average in the coupling's effect on the formation energy.", "The hull is built from a list of measured and predicted phases of these elements, in the same method. Most of those were relaxed by a learned potential and then loosely by DFT, which in a few left the potential's cell as it was.", "A label such as K1 counts that element's sites, in the structure's order.", "The formation energy is relative to bcc K, trigonal Te, O₂ molecules and F₂ molecules.", "Our list of phases has no other structure of this formula, so none was compared.", "The gap in r²SCAN is typically 20 to 30% too narrow, by our tests."], "structure": {"cell": {"a": 6.195, "b": 15.024, "c": 12.97, "beta": 114.47}, "sites": [["K", "4e", 0.1599, 0.1844, 0.3687], ["K", "4e", 0.2041, 0.6833, 0.4849], ["K", "4e", 0.3375, 0.0721, 0.1003], ["Te", "4e", 0.0802, 0.0533, 0.7811], ["Te", "4e", 0.319, 0.539, 0.0915], ["Te", "4e", 0.4371, 0.1846, 0.6995], ["O", "4e", 0.1557, 0.523, 0.3997], ["O", "4e", 0.1843, 0.2454, 0.1801], ["O", "4e", 0.1815, 0.548, 0.198], ["O", "4e", 0.2728, 0.098, 0.5838], ["O", "4e", 0.3658, 0.0328, 0.3154], ["O", "4e", 0.39, 0.106, 0.821], ["F", "4e", 0.0292, 0.1494, 0.8887], ["F", "4e", 0.3397, 0.6777, 0.1124], ["F", "4e", 0.4677, 0.2429, 0.0671]], "relaxed_in": "r²SCAN", "before_relaxation": {"source": "a calculated one from the Materials Project", "space_group": "P2_1/c", "cell": {"a": 6.35, "b": 15.268, "c": 13.244, "beta": 114.34}, "sites": [["K", "4e", 0.1595, 0.185, 0.368], ["K", "4e", 0.2069, 0.6845, 0.4853], ["K", "4e", 0.3375, 0.0713, 0.101], ["Te", "4e", 0.082, 0.0513, 0.782], ["Te", "4e", 0.3193, 0.5384, 0.0932], ["Te", "4e", 0.4265, 0.1843, 0.6974], ["O", "4e", 0.1606, 0.5235, 0.401], ["O", "4e", 0.1781, 0.2452, 0.1779], ["O", "4e", 0.1826, 0.5491, 0.1988], ["O", "4e", 0.2658, 0.0981, 0.5822], ["O", "4e", 0.3688, 0.031, 0.3162], ["O", "4e", 0.3841, 0.1064, 0.8199], ["F", "4e", 0.0162, 0.1483, 0.8833], ["F", "4e", 0.3405, 0.677, 0.1105], ["F", "4e", 0.4694, 0.2424, 0.0693]]}}, "values": {"formation_energy_eV_per_atom": -1.829, "energy_above_hull_meV_per_atom": 0, "cohesive_energy_eV_per_atom": 3.77, "band_gap_eV": 4.15, "gap_is_direct": true, "least_direct_gap_eV": 4.15, "density_g_per_cm3": 3.95, "volume_Å3_per_atom": 18.31, "magnetic_order": "none", "formation_energy_with_spin_orbit_eV_per_atom": -1.818, "band_gap_with_spin_orbit_eV": 4.12, "least_direct_gap_with_spin_orbit_eV": 4.12, "dimensions_of_bonding": 3, "is_polar": false, "nearest_neighbours_Å": {"Te–O": 1.82, "Te–F": 2.1, "K–F": 2.56, "K–O": 2.62}, "neighbours": {"K1": "4 F at 2.67 to 3.21 Å and 4 O at 2.68 to 2.89 Å", "K2": "3 F (1 at 2.56, 1 at 2.58 and 1 at 2.65 Å) and 3 O (1 at 2.62, 1 at 2.64 and 1 at 2.96 Å) [KF₃O₃ octahedron, uneven bonds, angles 79 to 103°]", "K3": "7 O at 2.77 to 3.23 Å and 2 F at 2.78 and 2.86 Å [1 more O at 3.80 Å]", "Te1, Te2 and Te3": "3 O at 1.82 to 2.11 Å and 1 F at 2.10 to 2.12 Å", "O1": "1 Te at 1.82 Å and 4 K (2 at 2.62 to 2.77 and 2 at 3.14 to 3.23 Å)", "O2": "1 Te at 1.82 Å and 3 K (1 at 2.64, 1 at 2.68 and 1 at 3.09 Å)", "O3 and O6": "2 Te at 1.90 to 2.11 Å (118 to 130° apart) and 2 K at 2.81 to 3.10 Å", "O4": "2 Te at 1.93 and 2.07 Å (128° apart) and 1 K at 2.89 Å", "O5": "1 Te at 1.82 Å and 2 K at 2.78 and 2.83 Å", "F1 and F3": "1 Te at 2.11 to 2.12 Å and 3 K at 2.56 to 2.86 Å", "F2": "1 Te at 2.10 Å and 3 K (1 at 2.58, 1 at 3.01 and 1 at 3.21 Å)"}, "shortest_distances_of_other_pairs_Å": {"K–K": 3.49}, "lowest_mixture_of_other_formulas": [{"formula": "KTe3O6F", "space_group": "R-3", "share_of_atoms": 0.733, "formation_energy_eV_per_atom": -1.418, "structure_is_from": "the Materials Project"}, {"formula": "KF", "space_group": "Fm-3m", "share_of_atoms": 0.267, "formation_energy_eV_per_atom": -2.929, "structure_is_from": "the Materials Project"}], "energy_above_that_mixture_meV_per_atom": -8}, "notes_on_the_results": {"notes": ["Its formula gives only the ratio of its atoms. Judged by their distances, some form Te3O6F3 groups.", "Through its 3 O and 1 F, each Te shares corners with 2 Te (Te–O–Te 118 to 130°). That count leaves out K.", "The relaxed crystal is itself among the listed phases, one from the Materials Project, and the Materials Project or the COD lists a sample in its space group.", "No moments survive from a start with parallel spins.", "The band gap is direct, at a point near k = (0.26, 0, 0.17). The valence bands are as high at a point near k = (0.38, 0, −0.1), to within 0.01 eV. Here k is in the reciprocal axes of the conventional cell."]}, "run_times": {"relaxation_and_ground_state": ["The learned potential PET-MAD, first guess at the structure, which DFT may not use (60 atoms): 19 s on 4 vCPUs (Intel Xeon).", "Our DFT code, r²SCAN single point, 2 runs (60 atoms): 17 s (8 k-points, spin-polarised) and 39 s (40 k-points) on 16 vCPUs (AMD EPYC).", "Our DFT code, r²SCAN single point (60 atoms, 6 k-points): 26 s on 4 vCPUs (AMD EPYC).", "Our DFT code, r²SCAN relaxation (60 atoms, 8 k-points, 9 steps): 67 s on 16 vCPUs (AMD EPYC).", "Our DFT code, r²SCAN single point with band energies, 2 runs (60 atoms, 8 k-points): 36 s (bands at 29 k-points) and 96 s (bands at 80 k-points) on 16 vCPUs (AMD EPYC).", "Our DFT code, r²SCAN+SOC single point with band energies (60 atoms, 6 k-points, bands at 16 k-points): 1.7 min on 16 vCPUs (Intel Xeon).", "Together these used 98 vCPU-minutes."]}}